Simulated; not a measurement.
{"formula": "HgPtBr5", "space_group": "C2/c", "property": "orbital make-up of the electronic states", "method": {"name": "r²SCAN+rVV10, with Löwdin's projections of the states", "program": "our DFT code", "known_error": "In our tests on 61 crystals, our DFT code and VASP agreed within 0.05 eV on a centre and 1 point on a share nine times in ten, but another choice of orbitals often changes a share by 10 to 60% of itself, and typically moves a centre by 0.1 eV, or by 0.3 for an early metal's d and 0.7 for a metal's p."}, "notes": ["Our DFT code projects the states on free atoms' orbitals, made orthogonal by Löwdin's method, and our own script averages over energy, so counts and shares are approximate.", "A shell's centre is the mean energy of the middle 80% of its filled states, over all its element's atoms, and its marks are the means around their 10% and 90% points. Its count includes its share of the bonds, so a formally empty shell has one too.", "Energies are from the Fermi level, and states are counted down to −12 eV, or −17 for Hg 5d and Br 4p. A shell may have gaps between its marks, so its centre is a mean and needn't be a level. Weight in a distant band can pull a mark far out, and the centre too.", "Densities of states are of both spins, and are converged to about 5%, except beside narrow peaks and in dips. Those at the Fermi level are averaged over about 0.1 eV, so beside a steep edge they take in its tail.", "The rest of the states lies in shells that aren't named, such as most elements' outer s, or in no orbital, as between the atoms. Most metals' empty p shells aren't projected on, so their neighbours' counts and shares take in part of that weight.", "These states are calculated without spin–orbit coupling, which would split Br 4p, Hg 5d and Pt 5d."], "caution": "Some of these results are doubtful; see the notes after them.", "values": {"filled_shells": {"Hg 5d": {"electrons_per_atom": 10.0, "centre_eV": -6.7, "lower_mark_eV": -7.1, "upper_mark_eV": -5.2}, "Pt 5d": {"electrons_per_atom": 8.5, "centre_eV": -3.55, "lower_mark_eV": -5.5, "upper_mark_eV": -1.2}, "Br 4p": {"electrons_per_atom": 5.3, "centre_eV": -2.99, "lower_mark_eV": -5.7, "upper_mark_eV": -1.2}}, "states_at_the_fermi_level_per_eV_per_atom": 0.063, "mean_states_per_eV_per_atom_in_ranges_from_the_fermi_level": {"−1.5 to 0 eV": 0.62, "−0.3 to 0 eV": 0.064, "0 to 0.3 eV": 0.061, "0 to 1.5 eV": 0.25}, "shares_at_the_fermi_level_percent": {"Br 4p": 52, "Pt 5d": 40, "the rest": 7}, "states_at_the_fermi_level_per_eV_per_atom_of_its_element": {"Hg 5d": 0.001, "Pt 5d": 0.18, "Br 4p": 0.047}}, "structure": {"cell": {"a": 9.845, "b": 8.62, "c": 10.106, "beta": 113.1}, "sites": [["Hg", "4e", 0, 0.0706, 0.25], ["Pt", "4c", 0.25, 0.25, 0], ["Br", "4e", 0, 0.7423, 0.25], ["Br", "8f", 0.0989, 0.3221, 0.1346], ["Br", "8f", 0.2051, -0.0277, 0.0187]], "relaxed_in": "r²SCAN+rVV10", "starting_structure": "a calculated one from the Alexandria database"}, "ground_state": {"method": "r²SCAN+rVV10", "program": "our DFT code", "energy_above_hull_meV_per_atom": 24, "magnetic_order": "none"}, "notes_on_the_results": {"notes": ["Averaged over about 0.1 eV, the curve that gives the ranges' means has 0.020 at its own Fermi level, so the figures at the Fermi level depend much on how the states are smeared and sampled.", "Within 1.5 eV of the Fermi level the density of states, per eV and atom and averaged over about 0.1 eV, is highest (1.73) at −1.45 eV. It stays above half of that from −2.53 to −0.88 eV, which reaches beyond those 1.5 eV. Within 1.5 eV of the Fermi level it is lowest (0.020) at the Fermi level.", "The remaining notes are on the crystal's structure and ground state.", "The crystal's relaxation moved far from the starting structure.", "The ground state's bands, in r²SCAN+rVV10, touch or overlap only slightly, and that functional can close a real gap."]}, "run_times": {"this_property": ["Our DFT code, r²SCAN+rVV10 single point with density of states (14 atoms, 144 k-points, 847-point k-mesh for the density of states): 79 s on 16 vCPUs (Intel Xeon)."]}}